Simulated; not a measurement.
{"formula": "SrSbO2I", "space_group": "Cmcm", "property": "refractive index and optical absorption", "method": {"name": "r²SCAN by independent particles, moved to HSE06's gap, without excitons, local fields, phonons or spin–orbit coupling", "program": "dft", "known_error": "In our tests on 54 crystals with direct gaps over 1.2 eV, it missed the refractive index measured below the gap by 3% on average, while Abbe numbers were about a quarter too high, and absorption near the edge was often only half the measured."}, "notes": ["If p, d or f levels of Sb and I form a band edge, spin–orbit coupling mixes them, which can brighten a weak or forbidden transition, though not one that parity forbids, and can shrink the spread between polarisations.", "The onsets share the error of HSE06's gap. In our tests on 31 oxides and halides of Zn, Cd, Ga, In, Ge, Sn or Sb, HSE06's gap was nearly always narrower than the measured one, by 0.55 eV on average.", "Coordinates of k are in the reciprocal axes of the conventional cell.", "The remaining notes are on the crystal's structure and ground state.", "The gap in r²SCAN is typically 20 to 30% too narrow, by our tests."], "values": {"refractive_index_at_long_wavelengths": 2.1, "electronic_permittivity": 4.43, "refractive_index_at_589_nm": 2.17, "refractive_index_at_589_nm_by_polarisation": {"along a": 2.19, "along b": 2.12, "along c": 2.21}, "birefringence_at_long_wavelengths": 0.093, "birefringence_at_589_nm": 0.098, "abbe_number": 22, "onset_of_direct_absorption_at_1_per_μm_eV": 4.27, "onset_above_band_gap_eV": 0.68, "onset_of_direct_absorption_at_10_per_μm_eV": 4.82, "direct_absorption_at_589_nm_per_μm": 0, "efficiency_of_an_ideal_solar_cell_0.5_μm_thick_by_direct_absorption_percent": 0.0}, "structure": {"cell": {"a": 5.836, "b": 13.739, "c": 5.579}, "sites": [["Sr", "4c", 0, 0.1002, 0.25], ["Sb", "4c", 0, 0.4333, 0.25], ["O", "8e", 0.2792, 0, 0], ["I", "4c", 0, 0.7557, 0.25]], "relaxed_in": "r²SCAN", "starting_structure": "a calculated one, made by putting other elements into a structure from the Materials Project or the Crystallography Open Database and relaxing it with the learned potential PET-OMat"}, "ground_state": {"method": "r²SCAN", "program": "dft", "energy_above_hull_meV_per_atom": 0, "magnetic_order": "none"}, "notes_on_the_results": {"notes": ["Every transition is moved up by 0.55 eV, which makes the least direct gap 3.90 eV, as in HSE06. The band gap in HSE06 is 3.59 eV, and without phonons nothing is absorbed between the two.", "The transition across r²SCAN's least direct gap, at a point near k = (0.37, 0, 0), is forbidden or nearly so: its Kane energy 2|p|²/m is under 0.01 eV. The first transition at that point whose mean Kane energy is 1 eV or more lies 0.80 eV higher.", "Direct absorption that is under 1 per μm, but can still matter in a thick piece, begins at the least direct gap of 3.90 eV.", "Some polarisation reaches 1 per μm at 4.23 eV, and at 4.38 eV all of them do, a spread of 0.15 eV. By axis, it is first reached at 4.38 eV along a, 4.25 eV along b and 4.23 eV along c.", "Up to 11 eV, the mean ε₂, smoothed by 0.1 eV, has a peak of 7.3 at 6.7 eV."]}, "run_times": {"this_property": ["HSE06 single point with band energies (10 atoms, 32 k-points, bands at 5 k-points): 14 s on 16 vCPUs (AMD EPYC).", "r²SCAN single point with independent-particle optics (10 atoms, 80 k-points, 40-point k-mesh for the optics, 107 bands, k·p interpolation between the k-points): 51 s on 4 vCPUs (AMD EPYC).", "r²SCAN single point with independent-particle optics (10 atoms, 80 k-points, 1 k-point for the optics, 30 empty bands): 13 s on 4 vCPUs (AMD EPYC).", "Together these used 8.0 vCPU-minutes."]}}